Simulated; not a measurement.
{"kind": "the pinning of a ferroelectric domain wall by a point defect", "material": "Hf₀.₅Zr₀.₅O₂ (ordered, in planes that alternate along c)", "phase": "the polar orthorhombic phase (Pca2₁), with its long axis a, its polar and spacer layers of oxygen stacked along b, and its polar axis c. Its non-polar parent is taken as the cubic fluorite", "condition": "on its own relaxed lattice", "wall": "180° wall on (010), with the tetragonal pattern kept and the polar layers in register", "domains": "B is A under the operation (−a,b,−c) about a cation's site of the cubic fluorite. The tetragonal pattern is the oxygen columns' alternating shift along a.", "route": "As the wall moves, each oxygen stays within its own tetrahedron of cations.", "defect": "Ta in place of Hf paired with N in place of O, neutral", "site": "at (0, 0, 0) and (0.25, −0.25, 0.25) of the non-polar parent's cell. The oxygen's site has 3 cation neighbours in A and 3 in B", "method": "Plane-wave PAW DFT at 0 K, with no applied field and no zero-point energy, in our DFT code, whose builds are named with the runs below. The main method is r²SCAN+rVV10, on whose forces the structures were relaxed. The periodic cell has 216 sites and two walls, and is 45 Å long. Its vectors are held at the clean cell's, midway through a step. The defect repeats every 7.3 Å along the wall, one to 53 Å², and every energy is for that area. One wall was put at 4 places, 5.0 Å apart. At each, the defect began on its own site, wherever the switching had carried that, and its diffusion wasn't searched. Deep in a domain the defect lies 13.3 Å or more from either wall. Each time DFT relaxed it, the learned potential PET-MAD then relaxed 11 shaken copies, and DFT tried the lowest other forms that it found, and those from the wall's other places, if any. PET-MAD also relaxed up to 12 starts each time with one nearby oxygen moved by about 1 Å. DFT tried up to three low forms from those, and any like forms from the other places, short of a hop, which lowered none of the structures. Switching carries one part of the defect along, and a wall that leaves it behind wasn't calculated. A wall's stated distance leaves out any slide or lean of under a fifth of a step. At its lowest place, the host's moves and any empty site count from a clean cell whose wall lies only about there, which can shift them by 0.1 Å or more. A climbing elastic band joins each place to the next. It began on the clean wall's path, and on another too where PET-MAD found a lower one from other orders of the moving rows. The values in r²SCAN, PBEsol, LDA and HSE06 are single points on the main method's structures, stretched to each one's own lattice, which tend to agree better than separate relaxations would. At this wall the LDA can favour the form halfway through a step, where it usually has no point. So its barriers, which count from a band's ends, can lie far under its highest climbs, as they did by 21 to 69% in three alloys that are rich in Zr. Our DFT code's energies are on a shifted 2×2×1 k-mesh, at a cutoff of 540 eV (510 in HSE06). Its search for lower electronic states was on for each of those points, which were closed shells, without spin.", "numerical_checks": "For 55 cases in AlN, GaN and ZnO, a cell of 1.5 or 2 times the area, with longer columns, changed 54 bindings by 0.012 eV on average (7% of their mean size, and 0.15 eV at most, though some under 0.04 eV rose by half or more), and one by 0.22 eV, or 46% (GaN's N vacancy with a charge of +3, which took another form in the wider cell). But the barrier through the defect, less the clean wall's, fell in 46 of the 47 that have one, on average by about 100% of its mean size, and in nine enough to change its sign. For three defects in PbTiO₃, at 2.25 times the area, those two changes were 27% and 87%. For six at HfO₂'s Pbca wall, at twice the area, they were 7% and 104%, and for a charged vacancy the second changed sign. At another of HfO₂'s (010) walls three bindings fell by 8 to 38%, most for a charged vacancy that had held the wall partway through a step. So barriers, and such bindings, hold only for the cell that is named. Other walls of fluorites, and the niobates, hadn't been compared so. In 16 cases VASP's bindings on the same structures differed by 4% on average. Three times as many shaken copies changed none of 15 defects in AlN, HfO₂ and PbTiO₃ by over 1 meV, but shakes can miss a lower form altogether. Only fluorites can have had such starts, and the method says if they did. ", "series": ["The 180° wall on (010), with the tetragonal pattern kept and the polar layers in register, moving so that each oxygen stays within its own tetrahedron of cations, in Hf₀.₅Zr₀.₅O₂ (ordered, in planes that alternate along c), on its own relaxed lattice, with a defect at (0, 0, 0) and (0.25, −0.25, 0.25) of the non-polar parent's cell, in a supercell of 216 sites, changing the defect", "The 180° wall on (010), with the tetragonal pattern kept and the polar layers in register, moving so that each oxygen stays within its own tetrahedron of cations, with Ta in place of a cation paired with N in place of O, neutral, at (0, 0, 0) and (0.25, −0.25, 0.25) of the non-polar parent's cell, in a supercell of 216 sites, changing the crystal"], "lab_check": "No measured wall energy, barrier or binding energy was found for HfO₂ or ZrO₂, so these values are unchecked. Of the first twelve 180° walls calculated in Hf₀.₅Zr₀.₅O₂, the main method's lowest is the one that is locally Pbca, which is the one that has been imaged (PMC8814215). That is a weak test, since earlier calculations agree. A preprint's line scans find more La at two of HfO₂'s walls than in the domains (arXiv:2603.15041), and our mark, set beforehand, was that La paired with a vacancy binds by over 0.05 eV at more than half of the walls. It does so at four of the six that were calculated, one of them by only 0.07 eV, and the other two give no binding, since the vacancy hops. That too is weak, as it tests only a sign, and our rule for telling a hop was settled after those runs.", "doubts": ["Some of these results are doubtful; see the notes after them."], "frame": "The wall lies in the xy plane, with the domain A above it and B below, and a step moves it upwards, so that B grows. From the non-polar parent, A's cations are shifted against its anions towards +x, and B's towards −x, and at a 90° wall both towards +z as well. A row is a line of atoms along x.", "meanings": "The binding energy is how far the lowest of the wall's places lies below the defect deep in the domain that it prefers. It's about zero or negative for a defect that repels the wall. It's counted from the named site, and another may be far lower even in a domain. The highest climb is the largest rise from any place to a later one as the wall passes, where steps beyond those calculated are taken to have the clean barrier.", "binding_energy_eV": {"r²SCAN+rVV10": 0.138, "r²SCAN": 0.13, "PBEsol": 0.135, "LDA": 0.15, "HSE06": 0.133}, "energy_deep_in_B_less_that_deep_in_A_eV": {"r²SCAN+rVV10": 0.405, "r²SCAN": 0.398, "PBEsol": 0.391, "LDA": 0.414, "HSE06": 0.411}, "clean_wall's_barrier_eV": {"r²SCAN+rVV10": 0.141, "r²SCAN": 0.158, "PBEsol": 0.127, "LDA": 0.08, "HSE06": 0.145}, "highest_climb_to_pass_the_defect_upwards_and_downwards_eV": {"r²SCAN+rVV10": [0.683, 0.278], "r²SCAN": [0.685, 0.287], "PBEsol": [0.653, 0.262], "LDA": [0.644, 0.229], "HSE06": [0.689, 0.278]}, "agreement": "The methods agree on the sign of the defect's binding energy to the wall, and span 13% of the largest value. The methods agree on the sign of the highest climb to pass the defect, in the harder direction, less the clean wall's barrier, and span 7% of the largest value.", "as_the_wall_passes": {"states": ["defect deep in A", "wall 8.3 Å below the pair's middle", "top of band 1", "wall 3.2 Å below the pair's middle", "top of band 2", "wall 0.4 Å below the pair's middle", "top of band 3", "wall 6.9 Å above the pair's middle", "defect deep in B"], "energies_eV": {"r²SCAN+rVV10": [0.0, -0.01, 0.088, -0.138, 0.039, 0.034, 0.457, 0.373, 0.405], "r²SCAN": [0.0, -0.01, 0.103, -0.13, 0.052, 0.048, 0.456, 0.364, 0.398], "PBEsol": [0.0, -0.009, 0.081, -0.135, 0.011, -0.005, 0.444, 0.364, 0.391], "LDA": [0.0, -0.009, 0.039, -0.15, -0.039, -0.059, 0.439, 0.389, 0.414], "HSE06": [0.0, -0.01, 0.096, -0.133, 0.04, 0.029, 0.461, 0.377, 0.411]}}, "in_r²SCAN+rVV10": {"clean_wall_energy_mJ_per_m2": 368, "single_domain": {"lattice_Å": {"a": 5.251, "b": 5.039, "c": 5.063}, "change_of_polarisation_as_the_wall_passes_by_Berry_phases_µC_per_cm2": 107.8}, "deep_in_A": {"Ta in place of Hf": {"distances_to_the_nearest_counter_ions_Å": [1.92, 1.97, 2.07, 2.09, 2.19, 2.19, 2.27, 3.39], "Bader_charge": 2.92}, "N in place of O": {"distances_to_the_nearest_counter_ions_Å": [1.92, 2.07, 2.18, 3.22], "Bader_charge": -1.6}, "from_the_first_part_to_the_second_Å": [0.61, 1.57, -0.92], "furthest_move_of_a_host_atom": "O, by 0.09 Å"}, "deep_in_B": {"Ta in place of Hf": {"distances_to_the_nearest_counter_ions_Å": [1.92, 2.03, 2.03, 2.04, 2.04, 2.2, 2.23, 3.32], "Bader_charge": 3.04}, "N in place of O": {"distances_to_the_nearest_counter_ions_Å": [1.97, 2.08, 2.1, 3.32], "Bader_charge": -1.65}, "from_the_first_part_to_the_second_Å": [1.85, 2.14, -1.74], "furthest_move_of_a_host_atom": "O, by 0.13 Å"}, "at_the_lowest_of_the_wall's_places": {"Ta in place of Hf": {"distances_to_the_nearest_counter_ions_Å": [1.94, 1.96, 2.02, 2.05, 2.15, 2.23, 2.27, 3.29], "Bader_charge": 2.95}, "N in place of O": {"distances_to_the_nearest_counter_ions_Å": [1.96, 2.09, 2.14, 2.7], "Bader_charge": -1.66}, "from_the_first_part_to_the_second_Å": [0.79, 1.43, -1.08], "furthest_move_of_a_host_atom": "O, by 0.16 Å"}}, "from_the_last_filled_level_to_the_first_empty_one_on_the_k-mesh_deep_in_A_deep_in_B_and_at_the_lowest_place_eV": {"r²SCAN+rVV10": [3.7, 3.36, 3.82], "HSE06": [4.64, 4.28, 4.78], "with_the_walls_and_no_defect": {"r²SCAN+rVV10": 4.5, "HSE06": 5.62}}, "structure_in_r²SCAN+rVV10": {"about": "The atoms within 3.9 Å of the first-named part of the defect at the lowest of the wall's places, in Å from it.", "atoms": ["Ta 0.000 0.000 0.000", "O 0.632 -1.117 -1.455", "N 0.790 1.432 -1.079", "O -1.717 0.447 -0.961", "O 1.163 0.928 1.416", "O -1.284 -1.392 1.027", "O -1.290 1.181 1.378", "O 1.200 -1.625 1.028", "O -1.864 -2.170 -1.627", "Zr 2.459 2.231 -0.001", "Zr -2.574 2.256 0.043", "Zr 2.279 -0.261 -2.566", "Zr 2.482 -0.395 2.418", "Hf -0.054 2.560 2.416", "Zr -2.571 -0.395 2.393", "Hf -0.064 -2.676 2.383", "O 3.408 0.520 -1.067", "Hf -0.138 2.483 -2.624", "O 0.658 -0.962 3.422", "Zr -2.731 -0.295 -2.593", "Hf -0.164 -2.819 -2.628", "Zr 2.489 -2.995 0.043"]}, "notes_on_the_results": {"doubts": ["At 1 of its places the flat wall was no minimum, and all or part of it moved with no barrier."]}, "run_times": ["r²SCAN+rVV10 relaxation of the unit cell in our DFT code, with starts or steps proposed by the learned potential PET-MAD, and its Berry phases (12 atoms): 55 s on 8 vCPUs (AMD EPYC).", "r²SCAN+rVV10 relaxations and elastic bands of a clean wall in our DFT code, with starts or steps proposed by the learned potential PET-MAD (108 atoms): 3,581 s on 8 vCPUs (AMD EPYC).", "r²SCAN+rVV10 single points in our DFT code, with a search for lower electronic states (108 atoms): 784 s on 8 vCPUs (AMD EPYC).", "r²SCAN+rVV10 relaxations and elastic bands of the clean wall in the defect's cell, in our DFT code, with starts or steps proposed by the learned potential PET-MAD (216 atoms): 1,965 s on 32 vCPUs (AMD EPYC).", "r²SCAN+rVV10 relaxations of the defect with the wall at one place, in our DFT code, with starts or steps proposed by the learned potential PET-MAD, 6 runs (216 atoms): 334 to 630 s each on 16 vCPUs (AMD EPYC, Intel Xeon).", "r²SCAN+rVV10 relaxations in our DFT code, where the defect's forms at the wall's places differed, from each other's (216 atoms): 892 s on 16 vCPUs (Intel Xeon).", "a search by the learned potential PET-MAD for forms of the defect with one anion moved far, and r²SCAN+rVV10 relaxations in our DFT code of any low ones, 6 runs (216 atoms): 136 to 382 s each on 16 vCPUs (AMD EPYC, Intel Xeon).", "r²SCAN+rVV10 elastic bands of one step of the wall, in our DFT code, with starts or steps proposed by the learned potential PET-MAD, 3 runs (216 atoms): 2,591 to 5,311 s each on 16 vCPUs (Intel Xeon).", "r²SCAN+rVV10 single points in our DFT code, with a search for lower electronic states, 2 runs (216 atoms): 1,004 to 2,915 s each on 16 vCPUs (AMD EPYC, Intel Xeon).", "r²SCAN relaxation of the unit cell in our DFT code, with starts or steps proposed by the learned potential PET-MAD, and its Berry phases (12 atoms): 61 s on 8 vCPUs (AMD EPYC).", "r²SCAN single points in our DFT code, with a search for lower electronic states, 2 runs (216 atoms): 987 to 2,852 s each on 16 vCPUs (AMD EPYC, Intel Xeon).", "PBEsol relaxation of the unit cell in our DFT code, with starts or steps proposed by the learned potential PET-MAD, and its Berry phases (12 atoms): 62 s on 8 vCPUs (AMD EPYC).", "PBEsol single points in our DFT code, with a search for lower electronic states, 2 runs (216 atoms): 329 to 1,352 s each on 16 vCPUs (Intel Xeon).", "LDA relaxation of the unit cell in our DFT code, with starts or steps proposed by the learned potential PET-MAD, and its Berry phases (12 atoms): 55 s on 8 vCPUs (AMD EPYC).", "LDA single points in our DFT code, with a search for lower electronic states, 2 runs (216 atoms): 239 to 656 s each on 16 vCPUs (AMD EPYC, Intel Xeon).", "HSE06 relaxation of the unit cell in our DFT code, with starts or steps proposed by the learned potential PET-MAD (12 atoms): 60 s on 8 vCPUs (AMD EPYC).", "HSE06 single points in our DFT code, with a search for lower electronic states (216 atoms): 147 s on one H200.", "HSE06 single points in our DFT code, with a search for lower electronic states (216 atoms): 7,939 s on 32 vCPUs (AMD EPYC)."]}